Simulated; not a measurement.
{"property": "migration barrier of a dopant or an impurity", "host": "La2O3", "host_structure": "hexagonal", "guest": "N", "defect": "interstitial N", "charge": -3, "unpaired_electrons": 0, "choice_of_charge": "A rough first look in r²SCAN tried the charges +3, +1, −1 and −3. This one was taken as the lowest of those over part of the gap. It needn't be the stable one at a given Fermi level.", "definition": "The highest point of the lowest path that was found on which the guest can travel without end in at least one direction, counted from the defect's lowest form (a form is a relaxed local minimum), at a fixed charge and spin. As for diffusion in equilibrium, the path needn't pass through that form, though a guest that starts there has to get out of it first. The guest may take a host atom's site while that atom stays beside it (within 3.3 Å for the lowest form, unless the path has a lower one, and about 4.7 Å on the way, or 0.3 Å more in the larger cell). It leaves out the energy to form the defect, and any trapping at others.", "method": "Plane-wave PAW DFT in our DFT code, on the host's r²SCAN lattice, with the supercell fixed and all atoms free. Forms were relaxed from many starts and joined by climbing-image elastic bands, in r²SCAN at 420 eV, in 90 sites with one mean-value k-point. The search then went on from its low forms and hops in 240 sites with the Γ point. In all it took 185 relaxations and 139 bands in r²SCAN. r²SCAN's barrier is from single points on the deciding structures, at 520 eV with one mean-value k-point. HSE06's adds to each of those the change from r²SCAN to HSE06 in the 90-site cell, where both relaxed the forms and the bands. HSE06 had no search of its own. The barrier has no spin polarisation. Single points at 420 eV, with the searches' k-points, then tested the lowest form and the highest saddle against r²SCAN's triplet and, if that lay under 2.5 eV above, against a start with opposite spins. Warnings about magnetism can come from those. A charged cell has a uniform background, and no correction, which would nearly cancel in a barrier. There is no zero-point, thermal, spin–orbit or added dispersion term.", "known_errors": "Against measured barriers of interstitials, r²SCAN missed 13 in covalent semiconductors, mostly silicon, by 0.11 eV on average (at worst 0.75 too low); 5 of H, Li and He in TiO₂, SnO₂ and In₂O₃ by 0.42 eV on average (at worst 1.15 too low); and 10 loosely measured ones, most in nitrides, by 0.43 eV on average (at worst 1.15 too low). HSE06 did about as well. None was of a halogen or in HfO₂, ZrO₂ or Al₂O₃, and a measured barrier can include trapping or be along a harder direction. The search can miss a lower form or path. A second one, with other random starts and twice the effort, moved 3 of 97 barriers by over 0.1 eV. VASP, on the same structures, came within 0.02 eV of 18 r²SCAN barriers of closed-shell defects in hosts with a gap, on average, and 0.11 at worst.", "migration_barrier_eV": {"r2SCAN": 1.14, "HSE06": 1.0}, "r2SCAN_barrier_is_for_travel": "within the (0 0 1) plane", "directions": {"about": "These are r²SCAN's as relaxed, and those by extent count from form A. Directions and planes are in the conventional cell, and stand for their equivalents, which together may span more dimensions than one path does. All but the lowest had a lighter search, and so are upper bounds.", "r2SCAN_barriers_by_extent_of_travel_eV": {"within the (0 0 1) plane": 1.14}, "if_it_never_rests_on_a_host_site": {"r2SCAN_barrier_eV": 0.44, "from_a_form_whose_r2SCAN_energy_is_eV": 0.69, "which_is": "N between the sites. Nearest to the guest are 2 La at 2.29 Å, 2 La at 2.57 Å and 4 O at 2.78 to 2.85 Å."}}, "path": {"about": "Structures and energies here are r²SCAN's as relaxed, before the final single points, and energies count from form A. A letter stands for all of a form's copies by symmetry, and a hop may be taken either way. Up to five of the lowest forms are listed, with those on the path. Other atoms than those named may lie well off their sites.", "forms": {"A": {"r2SCAN_energy_eV": 0.0, "is": "N on a site of O, with a displaced O atom 3.2 Å from it. Nearest to the guest are 6 La at 2.63 to 2.70 Å and 7 O at 3.14 to 3.29 Å."}, "B": {"r2SCAN_energy_eV": 0.18, "is": "N on a site of O, with a displaced O atom 2.7 Å from it. Nearest to the guest are 4 La at 2.24 to 2.41 Å and 1 O at 2.74 Å."}, "C": {"r2SCAN_energy_eV": 0.31, "is": "N on a site of O, with a displaced O atom 3.2 Å from it. Nearest to the guest are 4 La at 2.29 to 2.39 Å."}, "D": {"r2SCAN_energy_eV": 0.36, "is": "N on a site of O, with a displaced O atom 2.8 Å from it. Nearest to the guest are 4 La at 2.26 to 2.37 Å and 1 O at 2.80 Å."}, "E": {"r2SCAN_energy_eV": 0.69, "is": "N between the sites. Nearest to the guest are 2 La at 2.29 Å, 2 La at 2.57 Å and 4 O at 2.78 to 2.85 Å."}, "F": {"r2SCAN_energy_eV": 0.9, "is": "N between the sites. Nearest to the guest are 3 La at 2.37 to 2.39 Å, 6 O at 2.67 to 2.91 Å and at least 3 La at 2.80 to 2.86 Å."}}, "hops": [{"hop": 1, "between": ["E", "F"], "largest_moves": "O by 1.0 Å and N by 0.5 Å", "r2SCAN_energies_along_it_eV": [0.69, 0.74, 0.89, 0.91, 0.9]}, {"hop": 2, "between": ["E", "E"], "largest_moves": "N by 2.5 Å", "r2SCAN_energies_along_it_eV": [0.69, 0.79, 1.02, 1.14, 1.12, 1.11, 0.84, 0.69], "is_the_highest": true}], "a_sequence_of_hops_that_repeats": [1, 1, 2], "at_the_highest_saddle": "Nearest to the guest are 3 La at 2.15 to 2.42 Å and 1 O at 2.52 Å.", "r2SCAN_top_of_the_lowest_path_found_that_passes_through_A_as_relaxed_eV": 2.76}, "r2SCAN_as_relaxed_by_sites_in_the_supercell_eV": {"90": 1.19, "240": 1.14, "90, for the larger cell's form and saddle": 1.19}, "structures": {"about": "The cells are the host's r²SCAN ones. The atoms are those within 4.5 Å of the guest, in Å from it, as r²SCAN relaxed them. The saddle needn't lie beside the lowest form.", "space_group": "P-3m1 (164)", "conventional_cell_ang": [[3.936, 0.0, 0.0], [-1.968, 3.408, 0.0], [0.0, 0.0, 6.124]], "supercell_ang": [[15.743, 0.0, 0.0], [-7.872, 13.634, 0.0], [0.0, 0.0, 18.372]], "lowest_form": ["N 0.00 0.00 0.00", "La 0.00 -2.22 -1.41", "La 1.93 1.12 -1.41", "La -1.93 1.12 -1.41", "La 1.83 -1.06 1.67", "La -1.83 -1.06 1.67", "La 0.00 2.12 1.67", "O 1.99 -1.15 -2.14", "O -2.00 -1.15 -2.14", "O 0.00 2.31 -2.14", "O 0.00 0.00 3.16", "O 0.00 -2.47 2.17", "O 2.14 1.24 2.17", "O -2.14 1.24 2.17", "O 2.01 -3.49 0.00", "O -2.01 -3.49 0.00", "O 4.03 0.01 0.00", "O -4.03 0.01 0.00", "O 2.02 3.49 0.00", "O -2.02 3.49 0.00"], "highest_saddle": ["N 0.00 0.00 0.00", "La -0.60 -0.01 2.07", "La 1.19 1.06 -1.54", "La -0.61 -2.07 -1.11", "O -0.94 -0.04 -2.34", "O -0.70 -2.37 1.36", "La -2.55 1.11 -1.20", "O 1.46 1.24 2.38", "O -2.62 1.11 1.22", "O 3.26 0.08 -0.59", "O 1.64 -1.26 -2.89", "O 1.36 3.29 -0.53", "O 1.30 -3.39 -0.62", "La 3.30 -0.02 1.81", "O 1.36 -1.44 3.45", "O -0.56 2.70 -2.89", "La 1.32 -3.41 1.84", "La 3.27 -2.23 -1.28", "La 1.33 3.47 1.87", "O 3.30 -2.28 1.16", "O -2.59 -3.39 -0.58", "O -2.58 3.39 -0.61", "O -0.92 2.46 3.45"]}, "warnings_in_any_run_including_those_set_aside": {"cutoff_below_recommended": "The cutoff of 420 eV is below the recommended 500 eV.", "neb_end_point": "The last end point is at least 0.241 eV higher than another geometry on the same side of the energy maximum, so the barrier from this end point is underestimated."}, "run_times": ["a first look at one charge, with several r²SCAN relaxations side by side, in our DFT code (91 atoms): 550 s on 16 vCPUs (AMD EPYC).", "a stretch of the search, which is many r²SCAN relaxations and elastic bands, in our DFT code, 6 runs (91 to 241 atoms): 2,594 to 6,787 s each on 16 vCPUs (AMD EPYC).", "a stretch of the search, which is many r²SCAN relaxations and elastic bands, in our DFT code (91 atoms): 3,237 s on 32 vCPUs (AMD EPYC).", "r²SCAN single point, in our DFT code, 2 runs (91 atoms): 42 to 71 s each on 16 vCPUs (AMD EPYC, Intel Xeon).", "r²SCAN single point, at the higher cutoff and on the finer mesh, in our DFT code, 4 runs (241 atoms): 125 to 167 s each on 16 vCPUs (AMD EPYC).", "relaxations in r²SCAN and then in HSE06, in our DFT code, 2 runs (91 atoms): 115 to 151 s each on 16 vCPUs (AMD EPYC).", "elastic bands in r²SCAN and then in HSE06, with their ends' relaxations, in our DFT code, 2 runs (91 atoms): 573 to 878 s each on 16 vCPUs (AMD EPYC).", "HSE06 single point, in our DFT code (91 atoms): 88 s on 16 vCPUs (AMD EPYC).", "r²SCAN single points that test a closed shell against spin-polarised states, in our DFT code, 3 runs (91 to 241 atoms): 102 to 383 s each on 16 vCPUs (AMD EPYC)."]}